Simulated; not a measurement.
{"formula": "YNbAsO", "space_group": "P4/nmm", "property": "plasma frequency and Fermi velocity", "method": {"name": "r²SCAN", "program": "The DFT code and BoltzTraP2 26.3.1", "known_error": "In our tests on 28 metals, its plasma frequencies missed the measured ones by 13% in the median and were mostly too high, most of all in the magnets Fe and FeSn, at 1.7 and 2.6 times the measured."}, "notes": ["BoltzTraP2 interpolated the bands from 8687 irreducible k-points. The sums over the Fermi surface are at 300 K, without spin–orbit coupling. The plasma frequency is Drude's, unscreened. All electrons are taken to have one mean free path λ, which isn't calculated. Correlations that make electrons heavier are left out.", "These are the figures of the magnetic order that is given, and can change much with that order."], "caution": "The crystal's structure or ground state is in some doubt; see the notes after the results.", "values": {"plasma_frequency_eV": 3.22, "rms_fermi_velocity_1e5_m_per_s": 4.16, "resistivity_times_mean_free_path_1e-16_ohm_m2": 27.1, "lowest_plasma_frequency_eV": 0.24, "highest_plasma_frequency_eV": 3.94, "resistivity_times_mean_free_path_along_best_axis_1e-16_ohm_m2": 18.2, "resistivity_times_mean_free_path_along_worst_axis_1e-16_ohm_m2": null}, "structure": {"origin_choice": 2, "cell": {"a": 3.951, "c": 9.05}, "sites": [["Y", "2c", 0.25, 0.25, 0.3806], ["Nb", "2a", 0.75, 0.25, 0], ["As", "2c", 0.25, 0.25, 0.8025], ["O", "2b", 0.75, 0.25, 0.5]], "relaxed_in": "r²SCAN", "starting_structure": "a calculated one from the Open Quantum Materials Database"}, "ground_state": {"method": "r²SCAN", "program": "dft", "energy_above_hull_meV_per_atom": 93, "magnetic_order": "antiferromagnetic", "kind_of_order_is_decided_in_this_method": false}, "notes_on_the_results": {"notes": ["The plasma frequency is 3.94 eV in the ab plane and 0.24 along c, with a root mean square of 3.22. On their own k-mesh, these sums have 0.41 states per eV and atom at the Fermi level.", "The resistivity times λ is 18.2 × 10⁻¹⁶ Ω m² in the ab plane and 1700 along c, with a harmonic mean of 27.1. A product of over 999 isn't given as a value, since it is only rough, and the k-mesh's noise can make it far too low.", "The remaining notes are on the crystal's structure and ground state.", "The magnetic order is undecided, since the lowest states are too close to rank with confidence. Only some starts reach its moments, and DFT often gives such a metal moments that the real one lacks, so this one's may not be real."]}, "run_times": {"this_property": ["r²SCAN single point with band energies, 32 runs (16 atoms, 324 k-points, spin-polarised): from 14 s (bands at 44 k-points) to 67 s (bands at 621 k-points) on 16 vCPUs (AMD EPYC), summing to 27 min.", "BoltzTraP2, band interpolation and Boltzmann transport, 5 runs (16 atoms, 16 bands): from 5 s (44 irreducible k-points) to 21 s (1,200 irreducible k-points) on 4 vCPUs (AMD EPYC), summing to 56 s.", "BoltzTraP2, band interpolation and Boltzmann transport, 2 runs (16 atoms, 16 bands): 67 s (3,180 irreducible k-points) and 6.8 min (8,687 irreducible k-points) on 32 vCPUs.", "Together these used 11 vCPU-hours."]}}